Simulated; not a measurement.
{"formula": "ZrFe4P2", "space_group": "P4_2/mnm", "property": "surface energy and work function", "of": {"face": "(1 0 0)", "termination": "P, with Fe at 0.36 Å beneath it as cut"}, "method": {"name": "r²SCAN on a slab", "program": "dft", "known_error": "In our r²SCAN tests on four faces of Fe and Ni, work functions were 0.25 to 1.0 eV too low, and Fe's mean surface energy matched measurement; other magnets' are untested."}, "notes": ["The slab was started in the crystal's magnetic order, and no other was tried at the face.", "The surface stress is rough: in our test on one face of a metal, it went from 0.8 to 1.9 N/m with the mesh and the thickness.", "The moments are sizes, for each element's outermost atoms, however deep those lie. Each is within a sphere whose radius is about 0.4 of its atom's shortest bond, so a change in that bond at the face changes the value by that alone.", "The cut breaks 23.5 Fe–P (2.30 to 2.32 Å), 23.5 Zr–Fe (3.07 to 3.09 Å), 7.8 Fe–Fe (2.49 Å) and 7.8 Zr–P (2.87 Å) bonds per nm², for the two new faces together.", "The slab is bare and stoichiometric. A learned potential (PET-OMat) chose its cut and starting positions, from which r²SCAN relaxed it. A reconstruction may have been missed, and no other thickness was tried.", "The remaining notes are on the crystal's structure and ground state.", "r²SCAN can give a metal moments that are too large, or that the real one lacks, and can choose the wrong order."], "values": {"surface_energy_J_per_m2": 1.98, "work_function_eV": 4.45, "tensile_surface_stress_averaged_over_directions_N_per_m": 0.7, "outer_atoms_move_out_from_slab_middle_A": {"P": -0.09}, "moment_within_spheres_of_topmost_atoms_μB": {"Fe": 3.01}, "their_moment_within_spheres_in_the_crystal_μB": {"Fe": 2.47}}, "structure": {"cell": {"a": 7.029, "c": 3.637}, "sites": [["Zr", "2a", 0, 0, 0], ["Fe", "8i", 0.1598, 0.5898, 0], ["P", "4f", 0.289, 0.289, 0]], "relaxed_in": "r²SCAN", "starting_structure": "a calculated one from the Materials Project", "slab": {"atoms": 28, "thickness_A": 14.1, "surface_cell": {"a": 3.64, "b": 7.03, "gamma": 90.0}}}, "ground_state": {"method": "r²SCAN", "program": "dft", "energy_above_hull_meV_per_atom": 0, "magnetic_order": "ferromagnetic"}, "run_times": {"this_property": ["The learned potential PET-OMat, first guess at the structure, which DFT may not use (14 atoms): 12 s on 4 vCPUs (AMD EPYC).", "The learned potential PET-OMat, screening and relaxations of candidate slabs, 4 runs (at most 96 atoms): from 40 s (1 face) to 3.0 min (11 faces) on 16 vCPUs (AMD EPYC), summing to 6.2 min.", "r²SCAN relaxation in a fixed cell, 3 runs (spin-polarised, cell with vacuum): from 98 s (42 atoms, 36 k-points, 6 steps) to 2.9 min (42 atoms, 40 k-points, 6 steps) on 16 vCPUs (AMD EPYC), summing to 7.2 min.", "r²SCAN single point, 6 runs (spin-polarised): from 34 s (14 atoms, 1,152 k-points) to 2.5 min (42 atoms, 90 k-points, cell with vacuum) on 16 vCPUs (AMD EPYC), summing to 8.7 min.", "Together these used 5.9 vCPU-hours.", "These runs were for 3 cuts of its faces together."]}}